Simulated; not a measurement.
{"material": "amorphous Ge₂₅Sb₁₈S₅₇", "nominal_atomic_percent": {"Ge": 25.0, "S": 57.0, "Sb": 18.0}, "how_its_cells_were_made": "A learned potential (a NEP) cooled 6 melts of about 100 atoms (starting temperature 1200 K) at 0.7 K/ps, under 0.3 GPa, and another, PET-MAD, annealed them. VASP, in r²SCAN+rVV10 without spin, then relaxed each glass's atoms and volume at 0 K. The melts were cooled under a load, which was chosen to bring six trial glasses near their measured densities. So fast a quench leaves more disorder than a real glass has, and the composition may really crystallise or unmix.", "cells": 6, "density": {"method": "The volume that VASP's r²SCAN+rVV10 gave after the learned potential's quench.", "known_error": "It was about 4% under the measured density in 32 chalcogenide glasses and films.", "g_per_cm3": 3.63}, "thermal_conductivity": {"method": "Calculated by the harmonic theory of Allen and Feldman, in r²SCAN+rVV10 without spin, by our plane-wave PAW DFT code. That relaxed each cell's atoms again at its volume, to 0.003 eV/Å, and found its force constants by perturbation theory, at 300 eV and Γ. They were interpolated to 4×4×4 wavevectors, with the long-ranged forces of the Born charges. Those forces are left out in cells 3 and 5, where the filled and empty levels at that k-point, which may be a defect's, lie within 0.5 eV, and the levels there are smeared by 0.05 eV. A mode's diffusivity sums its couplings to the others by the heat flux, and we gave that sum's delta function a Gaussian's standard deviation of 0.52 to 0.54 meV, which is four spacings of the lower half of the modes. The modes have Bose–Einstein statistics, and the structure is frozen at every temperature. Anharmonicity, the long free paths of sound waves, any electrons' heat and a film's interfaces are left out.", "known_error": "It usually reads low, and it failed its check on changes. For about 35 chalcogenide glasses and films at room temperature, it gave a median of about 0.75 of the measured value, and 0.6 to 1.15 for eight in ten. Most bulk selenides read about 0.7, as did Ge₂Sb₂Te₅, the best-measured film, while one laboratory's films and two Te-rich glasses mostly read high. It followed the changes among bulk Ge–Ga–Se glasses, but among like tellurides it did worse than assuming none. Other temperatures are unchecked, and many such glasses soften or crystallise below 600 K.", "numerical_tests": "In tests on about ten chalcogenide cells, another k-point moved the value at 300 K by up to 4%, and the recommended 500 eV by about 1% at most. Leaving out the Born charges' forces lowered it by 2 to 6%. VASP's force constants, with our own sum, gave 7% more in one cell. Twice the atoms moved GeSe₂'s by −1 ± 3%.", "at_300_k_w_per_m_k": 0.187, "its_standard_error_over_the_cells": 0.003, "by_cell_at_300_k_w_per_m_k": {"1": 0.199, "2": 0.187, "3": 0.175, "4": 0.195, "5": 0.183, "6": 0.185}, "thermal_diffusivity_at_300_k_mm2_per_s": 0.133, "by_temperature_w_per_m_k": {"100 K": 0.156, "150 K": 0.172, "200 K": 0.18, "250 K": 0.185, "300 K": 0.187, "400 K": 0.19, "500 K": 0.192, "600 K": 0.193}}, "minimum_thermal_conductivity": {"method": "Cahill and Pohl's formula, for comparison, with the speeds of sound from Voigt's averages of VASP's r²SCAN+rVV10 elastic constants. For those a learned potential proposed how the ions follow a strain.", "known_error": "It reads high. For about 35 chalcogenides, the value at 300 K was a median 1.3 times the measured one, and 1.1 to 2.1 for eight in ten. Such cells' Young's moduli average about 14% under the measured ones, so the speeds are probably a little low.", "longitudinal_and_transverse_speeds_km_per_s": [2.82, 1.58], "at_300_k_w_per_m_k": 0.36, "at_high_temperature_w_per_m_k": 0.37}, "thermodynamics": {"method": "Our harmonic sums over the same r²SCAN+rVV10 modes of our DFT code, at constant volume.", "known_error": "They weren't checked against measurements. They leave out anharmonicity, expansion, the glass transition and the configurational entropy.", "heat_capacity_j_per_g_k": {"100 K": 0.244, "150 K": 0.311, "200 K": 0.351, "250 K": 0.374, "300 K": 0.389, "400 K": 0.404, "500 K": 0.412, "600 K": 0.417}, "vibrational_entropy_at_300_k_j_per_k_and_mole_of_atoms": 34.1, "zero_point_energy_mev_per_atom": 36.4}, "vibrations": {"method": "Our sums over the same harmonic r²SCAN+rVV10 modes and Allen–Feldman diffusivities of our DFT code, with the cells pooled. A participation ratio is 1 where all atoms share a mode's energy equally.", "known_error": "They weren't checked against measurements. In four cells of various glasses, VASP's wavenumbers agreed within about 5 cm⁻¹ (root mean square). So small a cell describes the lowest band poorly, and overstates a localised mode's participation ratio.", "columns": ["per cent of the modes", "their mean diffusivity in mm²/s", "per cent of the conductivity at 300 K", "their mean participation ratio at Γ", "per cent of the infrared intensity at Γ, by the Born charges of cells 1, 2, 4 and 6"], "by_wavenumber_per_cm": {"0 to 50": [9.8, 0.409, 33.0, 0.34, 1.4], "50 to 100": [19.0, 0.207, 32.2, 0.4, 4.6], "100 to 150": [17.8, 0.118, 16.9, 0.36, 8.0], "150 to 200": [12.0, 0.067, 6.3, 0.25, 8.4], "200 to 250": [4.8, 0.023, 0.8, 0.07, 8.1], "250 to 300": [8.8, 0.049, 3.1, 0.1, 22.9], "300 to 350": [12.0, 0.05, 4.0, 0.14, 21.9], "350 to 400": [11.3, 0.041, 2.9, 0.13, 17.8], "400 to 450": [4.5, 0.024, 0.7, 0.08, 6.8]}}, "dielectric_response": {"method": "Perturbation theory in r²SCAN+rVV10 by our DFT code, on one shifted k-point, with the ions' part from the harmonic modes at Γ. One soft mode can dominate that part in a cell, so these are medians over cells 1, 2, 4 and 6.", "known_error": "These weren't checked against measurements, and defect levels in a quenched cell's gap can inflate them. In 99 chalcogenide cells the electronic constant was a median 6% above that of a method in VASP, and the static one 9%.", "electronic_dielectric_constant": 7.36, "static_dielectric_constant": 16.4, "mean_born_charges_e": {"Ge": 2.43, "S": -1.78, "Sb": 2.25}}, "run_times": ["r²SCAN+rVV10 relaxation, perturbation theory with a field and Allen–Feldman sums in our DFT code, 4 runs (100 atoms): 611 to 732 s each on 16 vCPUs (AMD EPYC).", "r²SCAN+rVV10 relaxation, perturbation theory and Allen–Feldman sums in our DFT code, 2 runs (100 atoms): 573 to 644 s each on 16 vCPUs (AMD EPYC)."]}